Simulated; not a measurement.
{"formula": "TaNiCu", "space_group": "P-6m2", "property": "electric field gradients and quadrupole couplings", "method": {"name": "r²SCAN", "program": "our DFT code", "known_error": "In our tests on 74 crystals, 83 quadrupole couplings of various elements lay typically 10% from the measured ones, and within 25% four times in five, though small ones can be far off."}, "notes": ["The gradients are for atoms at rest. Vzz is the tensor's principal value of largest size. A coupling is the size of eQVzz/h, for the isotope's tabulated quadrupole moment Q (Stone, IAEA, INDC(NDS)-0833, 2021).", "Spin–orbit coupling is left out, which can move the gradients at and beside Ta. In our tests it moved some heavy elements' by next to nothing, and Bi's in Bi₂Se₃ by over half.", "The gradient at Ni is less sure than the known error says. In our repeats of gradients over 0.3 × 10²¹ V/m² that passed our other checks, our DFT code's and VASP's sizes differed by over a quarter at 17 of 48 sites of Ni and 12 of 44 of Ir, against 4% of all others."], "caution": "Some of these results are doubtful; see the notes after them.", "values": {"sites": {"Ta": {"Vzz_1e21_V_per_m2": 8.65, "asymmetry": 0.0, "isotope": "181Ta", "quadrupole_coupling_size_MHz": 663, "highest_NQR_line_MHz": 142}, "Ni": {"Vzz_1e21_V_per_m2": 2.3, "asymmetry": 0.0, "isotope": "61Ni", "quadrupole_coupling_size_MHz": 9.0, "highest_NQR_line_MHz": 4.5}, "Cu": {"Vzz_1e21_V_per_m2": 5.26, "asymmetry": 0.0, "Vzz_axis": "along c (towards a neighbouring Cu)", "isotope": "63Cu", "quadrupole_coupling_size_MHz": 28.0, "highest_NQR_line_MHz": 14.0}}}, "structure": {"cell": {"a": 4.157, "c": 2.628}, "sites": [["Ta", "1a", 0, 0, 0], ["Ni", "1d", "1/3", "2/3", 0.5], ["Cu", "1f", "2/3", "1/3", 0.5]], "relaxed_in": "r²SCAN", "starting_structure": "a calculated one from the Alexandria database"}, "ground_state": {"method": "r²SCAN", "program": "our DFT code", "energy_above_hull_meV_per_atom": 95, "magnetic_order": "none"}, "notes_on_the_results": {"notes": ["By Löwdin's projections, Cu's d orbitals hold 9.65 electrons, and dxy + dx²−y² − (dxz + dyz)/2 − dz² is −0.05, with z along the axis of Vzz. These counts move charge from anions to cations, so they compare only between sites with like neighbours, and to about 0.03 electron. A positive imbalance makes Vzz more positive, but uneven p orbitals, which aren't counted, often outweigh it.", "At Ta and Ni, a coarser mesh of k-points may change the gradient by up to a quarter, or by 0.04 × 10²¹ V/m² where it is small."]}, "run_times": {"this_property": ["Our DFT code, r²SCAN single point with electric field gradients (3 atoms, 30,618 k-points): 9 s on 16 vCPUs (AMD EPYC).", "Our DFT code, r²SCAN single point with electric field gradients (3 atoms, 12,400 k-points): 40 s on 4 vCPUs (Intel Xeon).", "Our DFT code, r²SCAN single point (3 atoms, 6,400 k-points): 13 s on 4 vCPUs (AMD EPYC).", "Together these used 5.9 vCPU-minutes."]}}